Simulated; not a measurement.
{"formula": "Ta5Ga13", "space_group": "Cmmm", "property": "plasma frequency and Fermi velocity", "method": {"name": "r²SCAN", "program": "The DFT code and BoltzTraP2 26.3.1", "known_error": "In our tests on 28 metals, its plasma frequencies missed the measured ones by 13% in the median and were mostly too high, most of all in the magnets Fe and FeSn, at 1.7 and 2.6 times the measured."}, "notes": ["BoltzTraP2 interpolated the bands from 977 irreducible k-points. The sums over the Fermi surface are at 300 K, without spin–orbit coupling. The plasma frequency is Drude's, unscreened. All electrons are taken to have one mean free path λ, which isn't calculated. Correlations that make electrons heavier are left out."], "structure": {"cell": {"a": 3.761, "b": 40.086, "c": 3.757}, "sites": [["Ta", "2a", 0, 0, 0], ["Ta", "4i", 0, 0.2165, 0], ["Ta", "4j", 0, 0.3918, 0.5], ["Ga", "2c", 0.5, 0, 0.5], ["Ga", "4i", 0, 0.1118, 0], ["Ga", "4i", 0, 0.3351, 0], ["Ga", "4i", 0, 0.4453, 0], ["Ga", "4j", 0, 0.0548, 0.5], ["Ga", "4j", 0, 0.1643, 0.5], ["Ga", "4j", 0, 0.2718, 0.5]], "relaxed_in": "r²SCAN", "starting_structure": "a calculated one from the Open Quantum Materials Database"}, "values": {"plasma_frequency_eV": 3.01, "rms_fermi_velocity_1e5_m_per_s": 4.6, "resistivity_times_mean_free_path_1e-16_ohm_m2": 28.3, "lowest_plasma_frequency_eV": 2.2, "highest_plasma_frequency_eV": 3.65, "resistivity_times_mean_free_path_along_best_axis_1e-16_ohm_m2": 21.2, "resistivity_times_mean_free_path_along_worst_axis_1e-16_ohm_m2": 46.9}, "ground_state": {"method": "r²SCAN", "program": "dft", "energy_above_hull_meV_per_atom": 0, "magnetic_order": "none"}, "notes_on_the_results": {"notes": ["The plasma frequency is 3.65 eV along c, 3.01 along a and 2.20 along b, with a root mean square of 3.01. On their own k-mesh, these sums have 0.26 states per eV and atom at the Fermi level.", "The resistivity times λ is 21.2 × 10⁻¹⁶ Ω m² along c, 26.8 along a and 46.9 along b, with a harmonic mean of 28.3."]}, "run_times": {"this_property": ["r²SCAN single point with band energies, 7 runs (18 atoms, 154 k-points): from 13 s (bands at 60 k-points) to 64 s (bands at 320 k-points) on 16 vCPUs, summing to 4.7 min.", "BoltzTraP2, band interpolation and Boltzmann transport, 4 runs (18 atoms): from 3 s (6 bands, 60 irreducible k-points) to 6 s (7 bands, 977 irreducible k-points) on 4 vCPUs (Intel Xeon), summing to 17 s.", "Together these used 76 vCPU-minutes."]}}